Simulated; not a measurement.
{"formula": "Ba2Zn3Al5", "space_group": "Ibam", "property": "plasma frequency and Fermi velocity", "method": {"name": "r²SCAN", "program": "The DFT code and BoltzTraP2 26.3.1", "known_error": "In our tests on 28 metals, its plasma frequencies missed the measured ones by 13% in the median and were mostly too high, most of all in the magnets Fe and FeSn, at 1.7 and 2.6 times the measured."}, "notes": ["BoltzTraP2 interpolated the bands from 13200 irreducible k-points. The sums over the Fermi surface are at 300 K, without spin–orbit coupling. The plasma frequency is Drude's, unscreened. All electrons are taken to have one mean free path λ, which isn't calculated. Correlations that make electrons heavier are left out."], "structure": {"cell": {"a": 11.355, "b": 12.629, "c": 6.314}, "sites": [["Ba", "8j", 0.2457, 0.1255, 0], ["Zn", "4a", 0, 0, 0.25], ["Zn", "8j", 0.1345, 0.3793, 0], ["Al", "4b", 0.5, 0, 0.25], ["Al", "8g", 0, 0.2597, 0.25], ["Al", "8j", 0.1264, 0.8744, 0]], "relaxed_in": "r²SCAN", "starting_structure": "a calculated one from the Alexandria database"}, "values": {"plasma_frequency_eV": 4.29, "rms_fermi_velocity_1e5_m_per_s": 6.19, "resistivity_times_mean_free_path_1e-16_ohm_m2": 17.8, "lowest_plasma_frequency_eV": 3.85, "highest_plasma_frequency_eV": 4.62, "resistivity_times_mean_free_path_along_best_axis_1e-16_ohm_m2": 15.5, "resistivity_times_mean_free_path_along_worst_axis_1e-16_ohm_m2": 22.5}, "ground_state": {"method": "r²SCAN", "program": "dft", "energy_above_hull_meV_per_atom": 14, "magnetic_order": "none"}, "notes_on_the_results": {"notes": ["The plasma frequency is 4.62 eV along b, 4.37 along c and 3.85 along a, with a root mean square of 4.29. On their own k-mesh, these sums have 0.42 states per eV and atom at the Fermi level.", "The resistivity times λ is 15.5 × 10⁻¹⁶ Ω m² along b, 16.8 along c and 22.5 along a, with a harmonic mean of 17.8."]}, "run_times": {"this_property": ["r²SCAN single point with band energies, 22 runs (20 atoms, 144 k-points): from 14 s (bands at 37 k-points) to 2.1 min (bands at 1,650 k-points) on 16 vCPUs (AMD EPYC), summing to 29 min.", "BoltzTraP2, band interpolation and Boltzmann transport, 5 runs (20 atoms): from 4 s (8 bands, 37 irreducible k-points) to 18 s (9 bands, 1,491 irreducible k-points) on 4 vCPUs (AMD EPYC), summing to 38 s.", "BoltzTraP2, band interpolation and Boltzmann transport, 2 runs (20 atoms, 9 bands): 97 s (4,508 irreducible k-points) and 13 min (13,200 irreducible k-points) on 32 vCPUs.", "Together these used 16 vCPU-hours."]}}